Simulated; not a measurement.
{"material": "amorphous Al₅₄Hf₃₂Mg₁₄ oxide", "family": "amorphous high-κ oxides", "design": {"base": "Al", "second": "Hf", "second_percent": 32, "third": "Mg", "third_percent": 14, "fourth": null, "fourth_percent": 0, "nitrogen": 0}, "nominal_atomic_percent": {"Al": 20.85, "Hf": 12.36, "Mg": 5.41, "O": 61.39}, "method": "One cell of this glass, which learned potentials quenched from the melt and DFT then relaxed. One cell's values scatter about the glass's. Springs kept the hot anions from pairing. So fast a quench leaves more disorder than a real glass has, and the composition may really crystallise or unmix. VASP then calculated the cells in r²SCAN+rVV10 at one k-point, without spin. A cell counts as relaxed if no force is over 0.15 eV/Å. A learned potential proposes how the ions follow a strain or a field, and directions in which it slides are pinned. That can leave one cell's modulus a fifth too high. The moduli are Voigt's averages, an upper bound. Neighbours are counted within 1.32 times the cation's usual distance to its three nearest anions, and their means are over the cations. The mean bond length averages each kind of bond's median. The formation energy is from the elements' crystals and molecules, whose runs had their own cutoff and k-meshes, with no correction. The electrons' responses are plain r²SCAN's. The spectrum is of independent electrons on a finer mesh, with the empty bands raised by HSE06's shift. Tauc's line is fitted where α is 30,000 to 200,000 per cm, and no gap is given where it ends well below the cells' lowest transitions. The index is at 633 nm, from ε∞ in a finite field, with that spectrum's dispersion.", "check_against_measurements": {"summary": "Against measurements on dense films and bulk glasses of oxides and oxynitrides, this method's mean error, and its root-mean-square error in a change, were: density 1% low and 5% (45 cases); Young's modulus 18% low and 21% (29 cases); index 1% high and 3% (34 cases); dielectric constant κ 3% low and 37% (76 cases); Tauc gap 13% low and 23% (31 cases, and 1 with no value). Over amorphous materials of all sorts, they were 1% high and 2% for 50 bond lengths, and 1% high and 13% for 53 coordination numbers. No formation energy or thermal conductivity was compared.", "properties": {"density": {"bar": "met", "least_change_taken_as_resolved": "12%"}, "Young's modulus": {"bar": "missed, with an error in a change of 21% (23% among films), against a bar of 11% and 64% for predicting no change", "least_change_taken_as_resolved": "26%"}, "refractive index": {"bar": "missed, with an error in a change of 4.1% among films, against a bar of 3.5% and 19% for predicting no change", "least_change_taken_as_resolved": "7%"}, "dielectric constant κ": {"bar": "missed, with an error in a change of 37% (45% among films), against a bar of 15% and 90% for predicting no change", "least_change_taken_as_resolved": "57%"}, "Tauc gap": {"bar": "missed, with an error in a change of 23%, against a bar of 9% and 39% for predicting no change", "least_change_taken_as_resolved": "26%"}, "mean bond length": {"bar": "missed, with an error in a change of 2.7% among films, against a bar of 2% and 22% for predicting no change", "least_change_taken_as_resolved": "4%"}, "mean coordination number": {"bar": "missed, with an error in a change of 13% (15% among films), against a bar of 10% and 69% for predicting no change", "least_change_taken_as_resolved": "17%"}}}, "atoms_in_the_cell": {"Al": 20, "Hf": 12, "Mg": 5, "O": 59}, "density_g_per_cm3": 5.401, "youngs_modulus_gpa": 144.67, "mean_coordination": 5.108, "mean_bond_length_angstrom": 1.94, "formation_energy_ev_per_atom": -3.379, "static_dielectric_constant": 11.648, "refractive_index": 1.8, "tauc_gap_ev": 5.741, "bulk_modulus_gpa": 116.385, "shear_modulus_gpa": 55.951, "electronic_dielectric_constant": 3.175, "hse06_gap_between_levels_at_gamma_ev": 5.495, "failures": [], "structure_from_the_learned_potential": {"cubic_cell_side_angstrom": 10.492, "positions_angstrom": {"Al": [[10.348, 4.162, 4.149], [3.851, 2.58, 0.118], [4.087, 5.3, 9.034], [5.646, 8.545, 0.886], [0.401, 1.928, 7.781], [7.561, 9.481, 9.297], [5.954, 3.049, 8.345], [8.542, 7.542, 0.923], [0.681, 6.155, 1.669], [6.089, 5.344, 0.915], [2.19, 10.427, 9.824], [0.539, 9.386, 1.688], [8.708, 5.379, 6.542], [3.656, 7.372, 2.054], [5.077, 1.541, 5.384], [3.432, 5.472, 4.46], [7.508, 2.949, 4.868], [2.121, 3.292, 2.705], [5.101, 3.396, 2.924], [7.037, 8.393, 6.336]], "Hf": [[6.705, 1.769, 0.947], [8.904, 4.485, 9.843], [9.055, 0.113, 6.126], [3.795, 0.111, 2.156], [1.597, 0.751, 4.476], [2.352, 7.527, 9.77], [3.933, 8.159, 4.972], [1.456, 9.071, 6.942], [6.763, 9.882, 3.293], [3.234, 3.128, 7.019], [1.219, 5.68, 7.05], [9.597, 1.301, 10.105]], "Mg": [[1.454, 3.996, 9.958], [6.015, 5.471, 6.374], [9.414, 7.664, 8.146], [4.73, 8.743, 8.313], [9.466, 1.608, 2.955]], "O": [[5.539, 2.179, 9.821], [10.176, 0.447, 1.365], [8.796, 8.346, 9.853], [8.537, 2.786, 0.598], [5.731, 10.334, 1.422], [10.078, 0.322, 4.316], [10.158, 7.702, 1.805], [6.428, 4.003, 1.985], [4.152, 7.036, 8.985], [1.289, 9.114, 0.112], [0.843, 4.941, 2.912], [7.724, 9.454, 7.557], [4.878, 4.481, 7.676], [4.667, 8.66, 3.134], [7.512, 4.267, 6.006], [7.771, 5.94, 0.462], [2.29, 5.402, 8.832], [0.036, 5.359, 0.259], [5.742, 2.968, 4.483], [4.79, 4.591, 10.434], [7.565, 1.325, 5.499], [0.823, 0.654, 6.504], [9.641, 5.589, 8.038], [5.244, 6.786, 1.429], [6.04, 8.802, 9.683], [2.856, 9.39, 8.525], [7.76, 0.501, 10.128], [4.793, 2.122, 1.762], [1.861, 9.776, 2.799], [7.59, 6.77, 6.716], [10.334, 3.074, 9.316], [5.143, 0.292, 4.158], [7.309, 8.445, 1.809], [4.866, 6.266, 5.086], [7.389, 3.952, 8.713], [8.846, 3.34, 3.814], [3.256, 1.767, 5.585], [2.382, 3.33, 0.984], [0.851, 2.701, 3.912], [3.078, 2.877, 8.987], [2.779, 1.6, 3.041], [5.288, 8.57, 6.459], [10.197, 5.277, 5.542], [2.611, 9.641, 5.366], [1.177, 3.374, 7.131], [7.614, 1.047, 2.67], [2.895, 6.907, 3.604], [9.238, 1.241, 7.868], [5.246, 2.052, 7.068], [3.766, 8.716, 0.806], [0.918, 0.845, 9.137], [3.591, 4.214, 3.276], [7.694, 9.135, 4.906], [10.032, 8.774, 6.589], [3.253, 0.825, 0.318], [2.7, 4.786, 5.888], [2.287, 6.621, 1.084], [0.921, 7.497, 8.325], [2.284, 7.301, 6.237]]}}, "structure_relaxed_by_dft": {"cubic_cell_side_angstrom": 10.483, "positions_angstrom": {"Al": [[10.336, 4.16, 4.153], [3.85, 2.582, 0.121], [4.072, 5.285, 9.023], [5.643, 8.536, 0.889], [0.396, 1.938, 7.776], [7.559, 9.464, 9.289], [5.946, 3.044, 8.34], [8.539, 7.534, 0.922], [0.687, 6.145, 1.669], [6.084, 5.337, 0.909], [2.189, 10.422, 9.817], [0.539, 9.374, 1.687], [8.699, 5.365, 6.546], [3.659, 7.367, 2.055], [5.076, 1.531, 5.38], [3.436, 5.474, 4.46], [7.495, 2.938, 4.862], [2.115, 3.3, 2.711], [5.096, 3.393, 2.919], [7.032, 8.383, 6.331]], "Hf": [[6.699, 1.763, 0.947], [8.902, 4.487, 9.834], [9.048, 0.112, 6.125], [3.789, 0.111, 2.153], [1.596, 0.752, 4.467], [2.348, 7.518, 9.765], [3.924, 8.161, 4.971], [1.457, 9.079, 6.941], [6.754, 9.871, 3.292], [3.23, 3.128, 7.003], [1.218, 5.685, 7.041], [9.583, 1.299, 10.088]], "Mg": [[1.46, 3.981, 9.941], [6.009, 5.467, 6.376], [9.41, 7.651, 8.132], [4.727, 8.73, 8.314], [9.448, 1.6, 2.942]], "O": [[5.53, 2.171, 9.813], [10.164, 0.44, 1.364], [8.801, 8.339, 9.845], [8.532, 2.783, 0.587], [5.727, 10.323, 1.417], [10.065, 0.337, 4.314], [10.155, 7.69, 1.802], [6.424, 3.991, 1.971], [4.145, 7.023, 8.976], [1.285, 9.111, 0.109], [0.839, 4.926, 2.906], [7.718, 9.448, 7.55], [4.866, 4.472, 7.664], [4.676, 8.646, 3.126], [7.503, 4.258, 6.0], [7.765, 5.937, 0.461], [2.277, 5.404, 8.823], [0.048, 5.363, 0.249], [5.735, 2.958, 4.475], [4.782, 4.578, 10.422], [7.54, 1.311, 5.495], [0.823, 0.658, 6.506], [9.639, 5.58, 8.038], [5.244, 6.779, 1.425], [6.047, 8.774, 9.678], [2.858, 9.384, 8.521], [7.753, 0.489, 10.122], [4.788, 2.114, 1.764], [1.862, 9.76, 2.798], [7.59, 6.764, 6.722], [10.325, 3.072, 9.297], [5.124, 0.291, 4.139], [7.311, 8.438, 1.812], [4.874, 6.261, 5.079], [7.37, 3.967, 8.714], [8.841, 3.327, 3.816], [3.255, 1.76, 5.575], [2.378, 3.33, 0.987], [0.869, 2.715, 3.951], [3.075, 2.895, 8.982], [2.759, 1.604, 3.027], [5.284, 8.562, 6.457], [10.186, 5.274, 5.544], [2.609, 9.643, 5.365], [1.173, 3.382, 7.13], [7.598, 1.055, 2.673], [2.896, 6.903, 3.602], [9.221, 1.244, 7.86], [5.239, 2.051, 7.062], [3.762, 8.708, 0.801], [0.916, 0.842, 9.123], [3.591, 4.209, 3.281], [7.687, 9.12, 4.902], [10.02, 8.771, 6.58], [3.253, 0.829, 0.315], [2.699, 4.79, 5.881], [2.291, 6.611, 1.088], [0.919, 7.501, 8.309], [2.293, 7.306, 6.228]]}}, "run_times": ["melt and quench on the learned potential PET-MAD-S 1.6 (with VASP's single points, to correct its pressure), 6 runs (96 to 101 atoms): 4,466 to 6,613 s each on 4 vCPUs (AMD EPYC, Intel Xeon).", "r²SCAN+rVV10 relaxation in VASP, 6 runs (96 to 101 atoms): 215 to 452 s each on 16 vCPUs (AMD EPYC, Intel Xeon).", "r²SCAN response to a field in VASP, 4 runs (96 to 101 atoms): 605 to 1,714 s each on 16 vCPUs (AMD EPYC, Intel Xeon).", "r²SCAN+rVV10 force constants in VASP, 4 runs (96 to 101 atoms): 417 to 769 s each on 16 vCPUs (AMD EPYC).", "r²SCAN+rVV10 elastic constants in VASP, 6 runs (96 to 101 atoms): 660 to 1,161 s each on 16 vCPUs (AMD EPYC).", "HSE06 levels in VASP, 4 runs (96 to 101 atoms): 131 to 203 s each on 16 vCPUs (AMD EPYC).", "r²SCAN optical spectrum in VASP, 4 runs (96 to 101 atoms): 441 to 584 s each on 16 vCPUs (AMD EPYC, Intel Xeon)."]}